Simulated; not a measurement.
{"formula": "Rb2LaF6", "space_group": "P-62m", "property": "magnetic ground state among collinear orders", "method": {"name": "r²SCAN", "program": "dft", "known_error": "On oxides and halides that come out as metals without a U in our tests, it told rightly whether a magnet has a net moment or is an antiferromagnet in 25 of 44, and gave moments to 32 of 38 that have no magnetic order. Its competing phases and elements may have used any of our builds. Put on one zero, their energies agreed within 0.13 meV per atom in nine of ten, but about one magnetic run in fifty ended in another state."}, "notes": ["The moments are spins alone, and a site's is that within a sphere whose radius is about 0.4 of its atom's shortest bond.", "A label such as F1 counts that element's sites, in the structure's order.", "r²SCAN can give a metal moments that are too large, or that the real one lacks, and can choose the wrong order."], "caution": "Some of these results are doubtful; see the notes after them.", "values": {"magnetic_order": "ferromagnetic", "kind_of_order_is_decided_in_this_method": false, "net_moment_μB_per_formula_unit": 1.0, "magnetisation_T": 0.072, "site_moments_μB": {"F1": 0.13, "F2": 0.21}, "spin_polarisation_at_fermi_level_percent": -100, "whole_band_gap_of_the_insulating_spin_eV": 7.81, "list_of_orders": [{"order": "parallel spins", "energy_meV_per_magnetic_atom": 0}, {"order": "spins opposed in none of the F2–F2 pairs at 3.83 Å, 2/3 at 3.93 Å and none at 4.19 Å", "energy_meV_per_magnetic_atom": 0.8}, {"order": "spins opposed in half of the F2–F2 pairs at 3.83 Å, none at 3.93 Å and none at 4.19 Å", "energy_meV_per_magnetic_atom": 5.6}, {"order": "spins opposed in none of the F2–F2 pairs at 3.83 Å, 2/3 at 3.93 Å and 2/3 at 4.19 Å", "energy_meV_per_magnetic_atom": 8.8}, {"order": "spins opposed in all of the F2–F2 pairs at 3.83 Å, 2/3 at 3.93 Å and 2/3 at 4.19 Å", "energy_meV_per_magnetic_atom": 9.9}]}, "structure": {"cell": {"a": 6.96, "c": 3.835}, "sites": [["Rb", "2c", "1/3", "2/3", 0], ["La", "1b", 0, 0, 0.5], ["F", "3f", 0.2265, 0, 0], ["F", "3g", 0.6521, 0, 0.5]], "relaxed_in": "r²SCAN", "starting_structure": "a calculated one from the Alexandria database"}, "ground_state": {"method": "r²SCAN", "program": "dft", "energy_above_hull_meV_per_atom": 68}, "notes_on_the_results": {"notes": ["By their coarse meshes of k-points, the list's energies can be several meV off.", "The polarisation is averaged over about 0.1 eV, and is negative since it favours the minority spin.", "Another structure of this formula, one built by analogy with a form of Rb₂TbF₆, in space group C2/c, lies 15 meV per atom below the crystal.", "The magnetic order is undecided, since the lowest states are too close to rank with confidence. One of them has opposed spins and no net moment, and the values are for another.", "This is the lowest state found from nine collinear starts. The list's distances and energies, per F, are from rougher runs with fewer k-points, on the structure relaxed from parallel spins. With the two compared states relaxed and with the full k-points, the best other state lies 0.8 meV per F higher. The list leaves out further states, from +13.9 up.", "It is a half-metal, with its gap in the majority spin. The crystal's carriers and moments are those of holes in its anions' p bands. A functional without exact exchange spreads such holes too far, and so can a hybrid on the same symmetric structure. A real crystal would probably trap them, on single anions or in bonds between two, and not be a magnetic metal."]}}